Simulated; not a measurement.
{"what": "The least recoil energy that knocks F off a surface, as in sputtering and in the ion step of plasma atomic layer etching", "surface": "a rearranged form of amorphous InGaZnO₄ with OH, then modified (added HF: 1 in the cell, or 0.9 per nm²)", "kick": "It's given to the F atom, along the outward normal.", "series": "Other records change the material, its ending, the modifier, its coverage, the kicked atoms or the angle.", "method": "Born–Oppenheimer molecular dynamics in plane-wave PAW DFT, with r²SCAN in VASP, a cutoff of 400 eV and no dipole correction. It has Γ alone, Gaussian smearing of 0.08 eV, whose free energy it follows, and the PAW files F, Ga_d, H, In_d, O and Zn.", "search": "The kicked atoms are given one common velocity, and the rest start still, at 0 K. Velocity Verlet moves them on VASP's forces, with no thermostat and a time step that keeps each move under about 0.1 Å. As bonds stretch, the electrons are solved again from spin-polarised starts, and a lower state is taken. A trial near the threshold then goes back to about where that state became the lower. The energy that it still gains is added to the outward motion of the kicked atoms and their ligands. A trial ends once the leading atom has turned back, or has come clear, with whatever it carries, by 2.5 Å more than the covalent radii's sum and at least 4 Å, or by 0.8 Å less once it's over the whole slab and pulled by under 0.2 eV/Å. One that does neither in 1.6 ps or 700 steps, or that nears the slab's next image, counts as not leaving. One that is clear counts as leaving if it has energy to spare. That is its kinetic energy along the normal, less the binding that remains and the numerical drift of the total energy, of which a hot molecule, or one with atoms that weren't kicked, is charged only its rise's share. The binding comes from the slab and the fragment calculated apart, each neutral and as it stands. Kicks are tried until one that takes it off and one that doesn't lie within 6%. That assumes that a stronger kick never does less, which can fail where the atom runs into others or can take them with it. Where that seemed likely, a weaker kick was tried too.", "limits": "This is one site and one direction, and counts only the first flight. What leaves is taken to be neutral, and the electrons stay in their lowest state that was found. Their total spin is free to change, which a real flight may be too quick for, and would then cost more. There are no vibrations, which would spread the threshold, and no spin–orbit coupling, which would lower it for a heavy open-shell atom. It isn't the ion energy at which sputtering begins, since an ion passes on only part of its energy, and that has to be turned outwards.", "check_against_measurements": "Three thresholds in r²SCAN were checked against electron-beam damage. A threshold's largest part is the energy to free an atom, which was checked by 24 elements' cohesive energies, without zero-point or spin–orbit terms. In r²SCAN those are a mean of 0.36 eV (6%) off, and the differences between elements 0.51 eV (25%), of which 94% have the right sign. The three thresholds meet the marks that were set beforehand, and those differences miss theirs, of 20%. Neither check has a surface of this sort, so it's unchecked.", "slab": "Ga₁₂In₁₂Zn₁₂FH₁₅O₅₅, over 116 Å². The slab was cut from a glass that the learned potential PET-MAD-S 1.6 quenched from the melt, and that r²SCAN+rVV10 relaxed to zero stress. Its lower part is held, and carries three split water molecules. That potential placed the water, and annealed the slab, and r²SCAN+rVV10 then chose among several forms. This is one patch of 1.2 nm² of one glass, whose sites differ from each other and from other patches'. All that, and any count in its name, describes the surface as it was first made. A further search with nothing added, on learned potentials and then in DFT, found a rearranged form, which is the start here. Its energy against the first, in eV a cell, is -0.44 in r²SCAN+rVV10, -0.20 in RPBE and -0.43 in rev-vdW-DF2. Back bonds broken: 3 Ga–O, 2 In–O and 1 Zn–O. New ones: 2 In–O, 1 Ga–O and 1 Zn–O. A real surface needn't have this form. The modified layer is the lowest, in r²SCAN+rVV10 in our DFT code, of those that learned potentials proposed after 4,024 trial structures. A plasma leaves a layer that is less ordered, and often thicker. Its lattice is r²SCAN+rVV10's, from our DFT code. Its free atoms were relaxed in r²SCAN in VASP, to a largest force of 0.03 eV/Å.", "threshold_in_r²SCAN": {"eV": 5.7, "between_eV": [5.402, 5.699], "found": "where the spare energy vanishes, by interpolation", "the_F_leaves_just_above_it_as": "F", "ratio_to_the_frozen_removal_energy": 0.98}, "doubts": ["Some of these results are doubtful; see the notes after them."], "the_kicked_atoms": {"about": "In r²SCAN, before the kick. Bonds are judged by distance, up to 1.25 times the covalent radii's sum, but none is counted between a compound's cations, and only one for an H on a non-metal. Bader's charges scatter by about 0.1 e between like atoms.", "kicked_mass_Da": 19.0, "depth_of_the_F_under_the_highest_atom_Å": 0.22, "bonds_to_the_rest_Å": {"F–Ga": [1.86]}, "Bader_charges_e": {"the_kicked_F": -0.79, "mean_of_the_atoms_that_hold_it": {"Ga": 1.96}}, "the_slab's_gap_on_these_k_points_eV": 2.23}, "frozen_removal_energy": {"about": "The energy to take the kicked atoms far away with every atom frozen, theirs and the slab's, as single points on the r²SCAN structure. The slab and the free atoms are each neutral, and each the lowest that a few starting spins led to. The other methods start from r²SCAN's electronic states, and only rVV10 has long-range dispersion. Nothing relaxes, so it's more than a desorption energy.", "eV": {"r²SCAN": 5.79, "r²SCAN+rVV10": 5.83, "PBEsol": 5.82, "RPBE": 5.29, "HSE06": 5.72}, "the_methods": "agree that it costs energy", "spread_eV": 0.54, "spread_%_of_r²SCAN's": 9.4, "moments_in_r²SCAN_μB": {"free F": 1, "the slab that is left": 0.99}}, "trials_in_r²SCAN": [{"kick_eV": 5.402, "outcome": "F comes clear, but would fall back", "after_fs": 67, "steps_calculated": 46, "highest_rise_Å": 3.22, "kinetic_energy_along_the_normal_eV": 1.16, "binding_that_remains_eV": 1.42, "spare_eV": -0.27, "gained_by_changes_of_spin_state_eV": 0.03, "drift_of_the_total_energy_%_of_the_kick": 0.3}, {"kick_eV": 5.699, "outcome": "F leaves", "after_fs": 62, "steps_calculated": 43, "highest_rise_Å": 3.2, "kinetic_energy_along_the_normal_eV": 1.47, "binding_that_remains_eV": 1.43, "spare_eV": 0.0, "gained_by_changes_of_spin_state_eV": 0.03, "drift_of_the_total_energy_%_of_the_kick": 0.6}, {"kick_eV": 6.012, "outcome": "F leaves", "after_fs": 60, "steps_calculated": 42, "highest_rise_Å": 3.27, "kinetic_energy_along_the_normal_eV": 1.76, "binding_that_remains_eV": 1.42, "spare_eV": 0.31, "gained_by_changes_of_spin_state_eV": 0.03, "drift_of_the_total_energy_%_of_the_kick": 0.6}, {"kick_eV": 8.412, "outcome": "F leaves", "after_fs": 44, "steps_calculated": 37, "highest_rise_Å": 3.31, "kinetic_energy_along_the_normal_eV": 4.08, "binding_that_remains_eV": 1.46, "spare_eV": 2.58, "gained_by_changes_of_spin_state_eV": 0.02, "drift_of_the_total_energy_%_of_the_kick": 0.4}], "the_slowest_flight_that_left": {"about": "In r²SCAN, after the kick of 5.699 eV. The rise, the kinetic energy and the pull are along the normal, for the centre of mass of the kicked atoms with any ligands that hung on them, less any that have broken away. Their moment is that within the PAW spheres, which hold only part of it.", "columns": ["fs", "rise_Å", "kinetic_energy_eV", "the_cell's_potential_energy_eV", "pull_back_eV_per_Å", "moment_μB"], "rows": [[7.27, 0.54, 4.84, 0.86, 2.3, 0.0], [15.44, 1.07, 3.62, 2.01, 2.14, 0.0], [24.42, 1.57, 2.68, 2.87, 1.56, 0.0], [33.42, 2.02, 2.11, 3.41, 1.0, 0.0], [45.42, 2.54, 1.73, 3.73, 0.59, 0.28], [57.42, 3.03, 1.52, 3.86, 0.25, 0.36]], "hardest_pull_eV_per_Å": 2.37, "at_a_rise_of_Å": 0.63, "as_F_comes_clear": {"angle_from_the_normal_deg": 7, "kinetic_energy_of_its_sideways_motion_eV": 0.02, "kinetic_energy_of_the_slab_eV": 0.35, "largest_move_of_an_atom_of_the_slab_Å": 0.8}}, "least_energy_of_a_particle_that_could_give_the_kick": {"about": "By the kinematics of one elastic head-on collision, from the r²SCAN threshold. They hold only for one direct hit from behind the atom, as by an electron that has crossed a thin foil, and aren't thresholds for a plasma's ions.", "an_ion_eV": {"He": 9.91, "Ne": 5.7, "Ar": 6.52, "Kr": 9.46, "Xe": 12.9}, "an_electron_keV": 47.2}, "tests_of_the_method": {"The frozen removal energy in r²SCAN on a shifted 2×2 mesh": {"eV": 5.99, "difference_eV": 0.2, "difference_%": 3.5}}, "structure": {"about": "In Å, with atoms counted from 0.", "cell": [[10.829, 0.0, 0.0], [0.318, 10.751, 0.0], [0.0, 0.0, 25.9]], "symbols": ["O", "O", "Zn", "Zn", "O", "In", "In", "O", "O", "O", "Zn", "O", "O", "In", "Ga", "Ga", "O", "O", "O", "O", "O", "Zn", "O", "In", "In", "O", "O", "O", "O", "In", "O", "In", "Zn", "O", "Ga", "Zn", "In", "O", "Zn", "O", "O", "H", "H", "O", "H", "H", "O", "H", "H", "In", "O", "O", "O", "O", "Ga", "O", "O", "Zn", "O", "O", "Ga", "O", "O", "O", "Ga", "Ga", "In", "Zn", "Zn", "In", "In", "Ga", "O", "O", "O", "Ga", "O", "O", "Zn", "Zn", "O", "O", "O", "O", "Ga", "Ga", "Ga", "O", "O", "O", "O", "H", "O", "O", "O", "O", "O", "O", "F", "H", "H", "H", "H", "H", "H", "H", "H"], "positions": [[8.868, 9.608, 3.05], [4.489, 2.702, 5.114], [3.717, 7.121, 3.902], [6.086, 3.032, 4.03], [6.423, 4.947, 3.963], [3.377, 4.463, 5.578], [2.622, 1.39, 5.402], [1.716, 3.176, 5.243], [3.888, 10.652, 4.162], [0.259, 7.92, 5.051], [0.766, 6.134, 4.088], [2.601, 5.678, 4.016], [10.501, 5.272, 5.447], [7.698, 0.346, 4.124], [4.83, 9.322, 5.173], [9.493, 8.29, 4.071], [5.386, 7.717, 4.442], [3.435, 8.628, 6.243], [8.09, 4.944, 6.619], [6.345, 10.305, 5.376], [8.415, 7.617, 5.45], [1.709, 9.127, 5.236], [9.246, 10.39, 5.787], [6.727, 6.307, 5.645], [10.23, 7.105, 6.838], [7.258, 2.042, 5.269], [2.184, 5.177, 7.183], [3.678, 0.929, 7.12], [9.913, 2.411, 6.734], [0.573, 3.853, 6.89], [4.987, 5.459, 6.582], [7.68, 9.351, 6.783], [4.381, 7.154, 7.381], [0.994, 0.127, 5.881], [10.218, 0.599, 6.681], [8.079, 2.971, 6.749], [5.629, 1.426, 6.6], [6.286, 7.765, 7.385], [2.419, 8.978, 7.968], [6.467, 2.804, 7.964], [10.09, 6.826, 2.95], [9.985, 6.903, 2.0], [9.552, 5.044, 5.396], [6.706, 1.677, 2.732], [6.159, 1.301, 2.038], [6.772, 5.285, 3.134], [2.513, 8.651, 3.381], [1.832, 8.44, 2.737], [3.297, 10.146, 3.561], [2.39, 5.43, 9.247], [0.569, 8.541, 7.809], [3.28, 7.386, 8.901], [10.407, 5.441, 8.217], [7.126, 5.723, 9.204], [10.279, 9.297, 9.096], [8.806, 8.288, 8.359], [6.581, 0.107, 7.986], [5.766, 4.628, 8.209], [2.838, 10.223, 9.396], [1.414, 2.176, 8.142], [2.857, 1.177, 8.747], [9.82, 0.323, 8.518], [3.505, 1.934, 10.301], [8.73, 3.053, 9.451], [8.73, 4.941, 8.75], [7.173, 7.592, 9.189], [7.25, 1.376, 9.416], [4.105, 8.676, 10.147], [9.416, 0.598, 12.025], [1.922, 2.504, 11.812], [10.638, 2.162, 9.43], [4.673, 3.305, 10.711], [8.206, 7.836, 11.037], [0.305, 1.202, 11.196], [10.244, 6.52, 12.733], [7.991, 3.635, 11.341], [7.899, 0.053, 10.88], [0.998, 3.905, 10.333], [10.327, 8.338, 12.238], [1.845, 10.242, 11.219], [6.407, 2.745, 10.887], [5.994, 8.766, 10.064], [9.176, 5.084, 10.9], [11.044, 9.194, 10.731], [8.403, 6.439, 12.258], [7.163, 9.367, 11.421], [0.175, 5.199, 11.56], [7.18, 4.993, 12.46], [9.586, -0.855, 13.295], [3.69, 3.738, 12.3], [1.764, 6.183, 11.138], [2.034, 7.095, 11.406], [8.898, 2.487, 12.505], [13.787, 8.593, 11.731], [0.533, 3.839, 12.934], [2.377, 0.658, 12.718], [4.321, 4.635, 9.525], [6.269, 9.594, 12.972], [7.726, 7.338, 13.734], [14.288, 8.706, 12.551], [3.454, 4.679, 12.318], [6.737, 4.86, 13.305], [9.723, 2.921, 12.807], [8.889, -0.965, 13.954], [0.666, 4.196, 13.823], [3.32, 0.499, 12.873], [6.536, 8.85, 13.54]], "held_atoms": [0, 1, 2, 3, 4, 5, 6, 7, 8, 9, 10, 11, 12, 13, 14, 15, 16, 17, 18, 19, 20, 21, 22, 23, 24, 25, 26, 27, 28, 29, 30, 31, 32, 33, 34, 35, 36, 37, 38, 39, 40, 41, 42, 43, 44, 45, 46, 47, 48], "kicked_atoms": [98], "direction_of_the_kick": [0, 0, 1], "moves_of_over_0.2_Å_by_the_end_of_the_trial_at_5.699_eV": {"O 72": [0.0, 0.04, 0.35], "O 87": [-0.05, 0.14, 0.3], "F 98": [0.15, -0.18, 3.2], "H 101": [0.2, 0.09, 0.39], "H 103": [0.73, 0.17, 0.29], "H 106": [0.26, 0.58, 0.29]}}, "notes_on_the_results": {"doubts": ["At 5.402 eV much binding remained where the trajectory stopped, 1.42 eV (26% of the kick). That usually means that the fragment still shares charge with the slab, which r²SCAN exaggerates. Any further loss to the slab is neglected.", "At 5.699 eV much binding remained where the trajectory stopped, 1.43 eV (25% of the kick). That usually means that the fragment still shares charge with the slab, which r²SCAN exaggerates. Any further loss to the slab is neglected."]}, "run_times": ["r²SCAN relaxation in VASP (107 atoms): 767 s on 32 vCPUs (AMD EPYC).", "single point in VASP (r²SCAN), 8 runs (106 to 107 atoms): 115 to 397 s each on 32 vCPUs (AMD EPYC, Intel Xeon).", "single points of a free atom or molecule in VASP, in several spin states (r²SCAN) (1 atoms): 45 s on 16 vCPUs (AMD EPYC).", "a leg of a r²SCAN trajectory in VASP, 8 runs (107 atoms): 1,747 to 4,859 s each on 32 vCPUs (AMD EPYC, Intel Xeon).", "single points in VASP (r²SCAN, r²SCAN+rVV10, PBEsol, RPBE), 2 runs (106 to 107 atoms): 218 to 648 s each on 32 vCPUs (AMD EPYC).", "single points of a free atom or molecule in VASP, in several spin states (r²SCAN, r²SCAN+rVV10, PBEsol, RPBE) (1 atoms): 59 s on 16 vCPUs (AMD EPYC).", "r²SCAN single point in VASP, with Bader's charges by critic2 (107 atoms): 158 s on 32 vCPUs (AMD EPYC).", "single points in VASP (r²SCAN, HSE06), 2 runs (106 to 107 atoms): 961 to 1,178 s each on 32 vCPUs (AMD EPYC).", "single points of a free atom or molecule in VASP, in several spin states (r²SCAN, HSE06) (1 atoms): 47 s on 16 vCPUs (AMD EPYC)."]}